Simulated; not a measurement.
{"step": "SiH2Cl2* → SiH2Cl* + Cl*", "face": "Mo(110)", "about": "Part of a network of reactions for the thermal atomic layer deposition of Mo on itself. The slab was cut from the crystal at rev-vdW-DF2's lattice (a = 3.149 Å), and is 6.7 Å thick, with its lowest 50% of atoms held. In rev-vdW-DF2's tests of this slab with Cl, CO and an adatom, a finer k-mesh than the energies' moved an energy of adsorption by up to 0.03 eV (1.5%), a wider cell (where the site was the same) by 0.02 eV (0.8%), and more held layers by 0.02 eV (0.9%), where the percentages are of those energies' mean size. ", "method": "Plane-wave PAW DFT in our DFT code. rev-vdW-DF2 made the structures and vibrations, from starts that learned potentials proposed, and r²SCAN+rVV10, optB88-vdW and RPBE are single points on those structures. optB88-vdW is close kin to rev-vdW-DF2, so their agreement shows little, and RPBE has no dispersion, so it binds large fragments too weakly. A star marks what is adsorbed. Each fragment is alone in its cell on a clean face, where a film that grows is crowded and rough. Energies are electronic, with no zero-point energy unless they say so. The slab is Mo64, with its lowest 32 atoms held, in a cell of 1.12 nm² by 25 Å, with a dipole correction. Its k-mesh is 2×2 shifted for structures and 3×3 for energies, which are extrapolated from a Gaussian smearing of 0.2 eV. Each energy had a search for lower electronic states. rev-vdW-DF2's also tested for a magnet, and the other methods have spin only where it found one. Wavenumbers are with the slab held still, so by the reduced mass the stretch of a bond to one of its atoms is too low, by up to about half where that atom is much the lighter. Reactants and products are each at their lowest found, and apart, from runs that aren't among those timed here. For a metal complex that any cycle doses, a whole silane, H2, O2, O3 and N2O, that is only among the forms in which it lands from the gas. Free molecules and solids were relaxed in rev-vdW-DF2 too, in cells and meshes of their own, and each method has one cutoff for them and the slab. Atoms count as bonded within 1.22 times the sum of their covalent radii plus 0.1 Å, and hollows of different stacking aren't told apart.", "search": "The learned potential PET-MAD began 18 scans and 40 guesses with the bonds half made, and refined the lowest, which it also tried at 24 other places. Another learned potential climbed from 32 copies of the lowest tops. DFT tried 2 of the lowest paths, and a lower one may exist. Moves between sites and conformers are taken to be faster than the step. One calculator jumped between all these structures, which is the likely cause of any warning on its trajectory's energy.", "known_errors": ["Against 15 barriers of small molecules on Ru, Rh, Ir and NiAl, derived from measurements (three are those of functionals that match molecular beams, one of them RPBE), the mean absolute error was 0.41 eV (46% of the mean size) in rev-vdW-DF2, 0.50 (55%) in r²SCAN+rVV10, 0.35 (39%) in optB88-vdW and 0.16 (18%) in RPBE. On average rev-vdW-DF2 put the 7 from the gas 0.56 eV (77%) too low, the 5 splittings on the surface 0.29 eV (31%) too low and the 3 recombinations 0.28 eV (22%) too high. In rev-vdW-DF2, 29 differences between them of over 0.2 eV (0.87 on average) were 58% off, and 86% had the right sign. So rev-vdW-DF2 missed our pass mark (0.2 eV and 25%, with differences under 50% off and 85% right in sign). RPBE met it. Trends between faces are barely tested. No measured case had a halogen, a precursor or a large ligand, or was on Mo or a silicide.", "A random 162 steps were searched again on PET-MAD alone, about three times as hard and from another seed. In rev-vdW-DF2 its top was over 0.1 eV lower (about 14% of a typical barrier) in 24, and that much higher in 11. Only 10 of the lower ones were converged saddles that lead to the products, and those were at most 0.5 eV lower.", "As a test of the program alone, VASP made r²SCAN+rVV10 single points on the same structures for 1099 steps of smaller fragments without spin. Its barriers differed from our DFT code's by a mean 0.004 eV (0.6% of their mean size), and by at most 0.03."], "outcome": "The top is a saddle that was converged on DFT's forces, with a negative curvature along its mode. DFT relaxations from its two sides gave the structures before and after it. Those could stop at 0.05 eV/Å, so either may be a shelf and no true minimum.", "top_above_the_reactants_eV": {"rev-vdW-DF2": 0.01, "r²SCAN+rVV10": 0.01, "optB88-vdW": 0.01, "RPBE": 0.02, "range": "0.01 eV, of values near zero (0.00 eV without RPBE)"}, "top_above_the_free_molecule_eV": {"rev-vdW-DF2": -2.56, "r²SCAN+rVV10": -2.86, "optB88-vdW": -2.42, "RPBE": -1.64, "range": "1.22 eV, 51% of their mean size (0.44 eV without RPBE)", "signs": "agree"}, "reaction_energy_eV": {"rev-vdW-DF2": -0.94, "r²SCAN+rVV10": -1.01, "optB88-vdW": -0.93, "RPBE": -0.88, "range": "0.13 eV, 14% of their mean size (0.08 eV without RPBE)", "signs": "agree"}, "rates": {"about": "By transition-state theory, at kT/h over the highest in free energy of the top and the two sides, with no tunnelling, diffusion or count of equivalent paths. Where two fragments meet, a constant is per site, and is to be multiplied by both coverages. The adsorbate's atoms vibrate harmonically on a rigid slab, with imaginary modes and those under 50 cm⁻¹ raised to that, which understates the entropy of what is loosely bound.", "°C": [200, 300, 400], "forward": {"rev-vdW-DF2_zero_point_change_to_the_top_eV": -0.02, "rev-vdW-DF2_prefactor_over_the_top_at_300_°C_per_s": "3.5e+12", "log10_rate_constant_per_s": {"rev-vdW-DF2": [12.6, 12.6, 12.6], "r²SCAN+rVV10": [12.6, 12.6, 12.6], "optB88-vdW": [12.6, 12.6, 12.6], "RPBE": [12.5, 12.6, 12.6], "range": [0.1, 0.0, 0.0], "range_without_RPBE": [0.0, 0.0, 0.0]}}, "backward": {"rev-vdW-DF2_zero_point_change_to_the_top_eV": 0.02, "rev-vdW-DF2_prefactor_over_the_top_at_300_°C_per_s": "2.5e+12", "log10_rate_constant_per_s": {"rev-vdW-DF2": [2.0, 3.8, 5.1], "r²SCAN+rVV10": [1.3, 3.2, 4.6], "optB88-vdW": [2.2, 3.9, 5.2], "RPBE": [2.7, 4.3, 5.5], "range": [1.4, 1.1, 0.9], "range_without_RPBE": [0.9, 0.7, 0.6]}}, "from_the_gas": {"about": "Of an ideal gas that is trapped at every collision, and then either leaves or takes this step, on 15 sites a nm².", "collisions_per_site_and_s_at_10_Pa": [8000.0, 7300.0, 6700.0], "log10_chance_per_collision": {"rev-vdW-DF2": [0.0, 0.0, 0.0], "r²SCAN+rVV10": [0.0, 0.0, 0.0], "optB88-vdW": [0.0, 0.0, 0.0], "RPBE": [0.0, 0.0, 0.0], "range": [0.0, 0.0, 0.0], "range_without_RPBE": [0.0, 0.0, 0.0]}}}, "in_rev-vdW-DF2": {"apart": {"SiH2Cl2*": "Si to 4 Mo; H to 1 Mo (×2); Cl to 1 Mo", "Cl*": "Cl to 3 Mo", "SiH2Cl*": "Si to 3 Mo; H to 1 Mo (×2)"}, "along_the_path": {"before": {"eV_against_the_top_on_the_structures_mesh": -0.01, "parting_Si2–Cl5_Å": 2.31, "bonded": "Si to 4 Mo; H to 1 Mo (×2); Cl to 1 Mo"}, "top": {"eV_against_the_top_on_the_structures_mesh": 0.0, "parting_Si2–Cl5_Å": 2.49, "bonded": "Si to 4 Mo; H to 1 Mo (×2); Cl to 1 Mo"}, "after": {"eV_against_the_top_on_the_structures_mesh": -0.94, "parting_Si2–Cl5_Å": 4.29, "bonded": "Si to 3 Mo; H to 1 Mo (×2); Cl to 3 Mo"}}, "at_the_top": {"bonds_to_the_slab_Å": {"Si2–Mo(s)": [2.48, 2.48, 2.88, 3.02], "H3–Mo(s)": [1.83], "H4–Mo(s)": [1.83], "Cl5–Mo(s)": [2.5]}, "own_bonds_Å": {"Cl1–Si2": 2.07, "Si2–H3": 1.74, "Si2–H4": 1.74, "Si2–Cl5": 2.49}, "bader_charge_e": -0.91, "bader_charges_e": {"Cl1": -0.72, "Si2": 1.38, "H3": -0.47, "H4": -0.47, "Cl5": -0.61}, "work_function_eV": {"clean": 4.84, "with_it": 5.08}, "d_band_centre_of_the_bonded_atoms_when_clean_eV": -0.21, "largest_move_of_a_slab_atom_Å": 0.08, "wavenumbers_cm-1": "100i 67 74 83 132 218 251 252 424 434 554 894 940 1542 1546", "structure_Å": "Cl1 0.00 0.00 3.88; Si2 -0.58 0.41 1.93; H3 -1.75 -0.88 1.84; H4 0.24 1.94 1.84; Cl5 -2.54 1.80 2.54; Mo(s) -2.35 1.66 0.05; Mo(s) -1.40 -0.97 0.05; Mo(s) 0.45 1.65 0.05; Mo(s) 1.34 -0.95 0.04"}}, "doubts": ["Some of these results are doubtful; see the notes after them."], "notes_on_the_results": {"doubts": ["On PET-MAD the molecule broke as it landed in 36 of 48 tries, so it probably also has a faster way to split than this one."]}, "run_times": ["a search for a fragment's poses with the learned potential PET-MAD (69 atoms): 348 s on 16 vCPUs (AMD EPYC).", "a search for a step's saddles with the learned potential PET-MAD (69 atoms): 611 s on 16 vCPUs (AMD EPYC).", "rev-vdW-DF2 search for a saddle and its ends in our DFT code, with the learned potential PET-MAD choosing the steps (69 atoms): 1,652 s on 16 vCPUs (AMD EPYC).", "rev-vdW-DF2 relaxation of a slab in our DFT code (64 atoms): 29 s on 16 vCPUs (AMD EPYC).", "rev-vdW-DF2 single point on a slab in our DFT code, with a search for lower electronic states, 3 runs (64 to 69 atoms): 20 to 281 s each on 16 vCPUs (AMD EPYC).", "r²SCAN+rVV10 single point on a slab in our DFT code, with a search for lower electronic states, 2 runs (64 to 69 atoms): 147 to 166 s each on 16 vCPUs (AMD EPYC).", "optB88-vdW single point on a slab in our DFT code, with a search for lower electronic states, 2 runs (64 to 69 atoms): 41 to 49 s each on 16 vCPUs (AMD EPYC).", "RPBE single point on a slab in our DFT code, with a search for lower electronic states, 2 runs (64 to 69 atoms): 45 to 56 s each on 16 vCPUs (AMD EPYC).", "searches for saddles and their ends with a learned potential, and not DFT (69 atoms): 24 s on one shared H100.", "rev-vdW-DF2 force constants of an adsorbate by finite differences in our DFT code (69 atoms): 337 s on 16 vCPUs (AMD EPYC)."]}